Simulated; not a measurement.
{"series": "adsorption of a growth species, as the reaction changes (crystal: AlAs; face: (110); cover: none)", "what_changes": "the reaction", "about": "These values are gathered from the members' own records, and the series may have further members that aren't given here. A pair of members is compared in the methods that have both. The methods disagree on it if two put it in opposite orders, each by more than any stated margin, and it's otherwise too close to tell if one is within that margin. Signs are counted likewise. A percentage is null where the mean size is within the margin. Agreement between methods doesn't show that they're right.", "quantities": [{"quantity": "the adsorption energy, in eV", "methods_and_checks": ["Plane-wave PAW DFT on slabs in VASP 6.6.1, with no zero-point terms. A learned potential proposed the structures, r²SCAN+rVV10 converged them, and any other method is a single point on those. This sort of step hasn't been checked against measurements. Where 17 of our saddles' energies from the gas were set against experiments, mostly for small molecules on silicon and metals, r²SCAN+rVV10 was off by 0.38 eV on average (70% of their mean size), and too low in 16. On the same structures the error was 0.30 eV (55%) in rev-vdW-DF2, 0.28 eV (51%) in RPBE. These checks, and any counts of repeated searches, are from calculations in our DFT code, another code. On our DFT code's structures for 81 cases, VASP's barriers and energies differed from that code's by a mean 0.016 eV in r²SCAN+rVV10 (1.4% of their mean size), by 0.009 eV or less in HSE06-D3(BJ) and RPBE (under 1%), and by 0.031 eV in rev-vdW-DF2 (3%). In the 38 quickest of 64 cases that were repeated whole, r²SCAN+rVV10's values differed by a median 0.013 eV (1%). But three of those searches ended with another path or site, and had values up to fourfold, or 1.5 eV, apart. RPBE has no dispersion term, so can put a state that dispersion binds, as it does a large adsorbed molecule, far too high. The methods' agreement is therefore also counted without it."], "members": [{"member": "As₄(g) → As₄*", "r²SCAN+rVV10": -0.86, "HSE06-D3(BJ)": -1.29, "rev-vdW-DF2": -0.81, "RPBE": 0.07}, {"member": "GaCl(g) → GaCl*", "r²SCAN+rVV10": -1.81, "HSE06-D3(BJ)": -1.9, "rev-vdW-DF2": -1.55, "RPBE": -0.84}, {"member": "InCH₃(g) → InCH₃*", "r²SCAN+rVV10": -1.97, "HSE06-D3(BJ)": -2.05, "rev-vdW-DF2": -1.7, "RPBE": -1.15}, {"member": "InCl(g) → InCl*", "r²SCAN+rVV10": -2.0, "HSE06-D3(BJ)": -2.12, "rev-vdW-DF2": -1.74, "RPBE": -0.94}, {"member": "P₂(g) → P₂*", "r²SCAN+rVV10": -1.2, "HSE06-D3(BJ)": -1.38, "rev-vdW-DF2": -1.16, "RPBE": -0.53}, {"member": "Sb₂(g) → Sb₂*", "r²SCAN+rVV10": -1.98, "HSE06-D3(BJ)": -2.43, "rev-vdW-DF2": -1.84, "RPBE": -1.03}], "agreement": {"margin": 0.03, "all methods but RPBE": {"on_each_member's_sign": {"agree": 6, "disagree": 0}, "on_each_pair's_order": {"agree": 12, "disagree": 0, "too_close_to_tell": 3}}, "all methods": {"on_each_member's_sign": {"agree": 5, "disagree": 1}, "on_each_pair's_order": {"agree": 12, "disagree": 2, "too_close_to_tell": 1}}, "HSE06-D3(BJ) against r²SCAN+rVV10": {"on_each_member's_sign": {"agree": 6, "disagree": 0}, "on_each_pair's_order": {"agree": 12, "disagree": 0, "too_close_to_tell": 3}, "mean_difference": -0.225, "mean_absolute_difference_as_percent_of_the_mean_size": 13.7, "mean_absolute_difference_in_changes_between_members_as_percent_of_their_mean_size": 35.7}, "rev-vdW-DF2 against r²SCAN+rVV10": {"on_each_member's_sign": {"agree": 6, "disagree": 0}, "on_each_pair's_order": {"agree": 12, "disagree": 0, "too_close_to_tell": 3}, "mean_difference": 0.17, "mean_absolute_difference_as_percent_of_the_mean_size": 10.4, "mean_absolute_difference_in_changes_between_members_as_percent_of_their_mean_size": 23.2}, "RPBE against r²SCAN+rVV10": {"on_each_member's_sign": {"agree": 5, "disagree": 1}, "on_each_pair's_order": {"agree": 12, "disagree": 0, "too_close_to_tell": 3}, "mean_difference": 0.9, "mean_absolute_difference_as_percent_of_the_mean_size": 55.0, "mean_absolute_difference_in_changes_between_members_as_percent_of_their_mean_size": 29.5}}}]}